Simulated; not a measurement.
{"material": "amorphous Sb₃₁Ge₂₈Te₂₆Se₁₅", "family": "selector and phase-change alloys", "design": {"base": "Sb", "second": "Ge", "second_percent": 28, "third": "Te", "third_percent": 26, "fourth": "Se", "fourth_percent": 15}, "nominal_atomic_percent": {"Ge": 28.0, "Sb": 31.0, "Se": 15.0, "Te": 26.0}, "method": "One cell of this glass, which learned potentials quenched from the melt and DFT then relaxed. One cell's values scatter about the glass's. The melts were cooled under a load, which was chosen to bring six trial glasses near their measured densities. So fast a quench leaves more disorder than a real glass has, and the composition may really crystallise or unmix. VASP then calculated the cells in r²SCAN+rVV10 at one k-point, without spin. A cell counts as relaxed if no force is over 0.15 eV/Å. A learned potential proposes how the ions follow a strain or a field, and directions in which it slides are pinned. That can leave one cell's modulus a fifth too high. The moduli are Voigt's averages, an upper bound. Neighbours are counted within 0.4 Å of the sum of their covalent radii but not across four-membered rings, and their means are over the atoms. The mean bond length averages each kind of bond's median. The formation energy is from the elements' crystals and molecules, whose runs had their own cutoff and k-meshes, with no correction. The electrons' responses are plain r²SCAN's. The spectrum is of independent electrons on a finer mesh, with the empty bands raised by HSE06's shift. Tauc's line is fitted where α is 100,000 to 400,000 per cm. The index is at 1550 nm, from that spectrum alone. The index leaves out the defects' absorption, below the Tauc gap or under 0.25 eV in r²SCAN. A nearly gapless cell's index can be a fifth from the others'.", "check_against_measurements": {"summary": "Against measurements on chalcogenide films and glasses, this method's mean error, and its root-mean-square error in a change, were: density 3% low and 4% (32 cases, and 1 with no value); Young's modulus 14% low and 20% (32 cases); index 7% high and 11% (18 cases); dielectric constant κ 4% high and 24% (8 cases, and 2 with no value); Tauc gap 22% low and 29% (27 cases). Over amorphous materials of all sorts, they were 1% high and 2% for 50 bond lengths, and 1% high and 13% for 53 coordination numbers. Between like materials the Tauc gap did no better than predicting no change. There were too few cases to judge dielectric constant κ. No formation energy or thermal conductivity was compared.", "properties": {"density": {"bar": "met", "least_change_taken_as_resolved": "10%"}, "Young's modulus": {"bar": "missed, with an error in a change of 20%, against a bar of 13% and 44% for predicting no change", "least_change_taken_as_resolved": "22%"}, "refractive index": {"bar": "missed, with an error in a change of 11%, against a bar of 3.5% and 22% for predicting no change", "least_change_taken_as_resolved": "13%"}, "mean bond length": {"bar": "missed, with an error in a change of 2.7% among films, against a bar of 2% and 22% for predicting no change", "least_change_taken_as_resolved": "4%"}, "mean coordination number": {"bar": "missed, with an error in a change of 13% (15% among films), against a bar of 10% and 69% for predicting no change", "least_change_taken_as_resolved": "17%"}}, "failed": {"Tauc gap, between like materials": "an error in a change of 29%, against a bar of 9% and 24% for predicting no change"}}, "atoms_in_the_cell": {"Ge": 29, "Sb": 32, "Se": 15, "Te": 27}, "density_g_per_cm3": 5.493, "youngs_modulus_gpa": 25.995, "mean_coordination": 2.913, "mean_bond_length_angstrom": 2.696, "formation_energy_ev_per_atom": 0.026, "bulk_modulus_gpa": 21.695, "shear_modulus_gpa": 9.996, "failures": [], "structure_from_the_learned_potential": {"cubic_cell_side_angstrom": 14.677, "positions_angstrom": {"Ge": [[9.228, 10.009, 13.178], [7.127, 12.512, 5.922], [8.096, 12.536, 1.287], [4.762, 3.425, 4.913], [7.274, 7.699, 7.858], [1.084, 8.76, 12.949], [3.064, 0.647, 3.301], [2.169, 0.042, 0.209], [5.872, 3.248, 10.711], [12.474, 11.332, 0.429], [6.809, 9.501, 6.18], [6.674, 6.416, 0.301], [3.965, 4.761, 10.235], [1.81, 9.032, 6.93], [4.477, 10.195, 5.419], [8.161, 3.666, 3.066], [9.313, 12.163, 8.832], [3.992, 6.255, 8.27], [13.428, 12.328, 5.899], [10.628, 10.042, 7.668], [11.448, 1.329, 6.837], [6.583, 14.068, 12.202], [11.962, 13.688, 2.868], [12.845, 6.786, 12.508], [8.385, 2.251, 8.951], [5.267, 5.424, 6.267], [10.44, 11.89, 5.468], [0.969, 0.989, 12.931], [2.991, 1.44, 11.494]], "Sb": [[0.214, 14.137, 9.043], [5.88, 6.987, 4.17], [1.291, 4.767, 3.056], [8.655, 6.129, 3.943], [0.409, 8.826, 2.23], [3.159, 11.319, 7.501], [10.295, 4.534, 14.152], [3.898, 11.378, 3.114], [11.893, 2.371, 13.079], [10.262, 6.703, 12.226], [12.927, 5.985, 0.379], [4.469, 4.846, 2.651], [12.991, 6.769, 8.837], [5.977, 10.084, 1.577], [1.256, 6.52, 0.711], [12.131, 3.406, 10.438], [14.171, 2.643, 2.197], [10.349, 5.769, 9.486], [8.76, 9.966, 4.412], [2.156, 12.432, 12.098], [10.663, 13.952, 12.502], [4.626, 7.878, 12.485], [4.313, 7.673, 0.744], [4.615, 11.106, 13.935], [5.344, 13.857, 3.433], [12.052, 4.467, 3.098], [13.086, 9.924, 8.854], [13.618, 1.985, 8.39], [14.207, 13.717, 11.815], [14.005, 4.876, 6.863], [14.499, 3.254, 13.942], [14.309, 5.224, 10.911]], "Se": [[1.718, 7.021, 8.286], [8.174, 3.534, 11.112], [5.921, 1.855, 8.799], [10.79, 11.422, 11.896], [9.186, 13.607, 6.801], [12.749, 12.769, 8.354], [3.023, 8.289, 4.994], [2.982, 5.882, 12.093], [13.419, 9.051, 12.321], [4.913, 2.244, 12.677], [5.264, 8.046, 9.182], [6.861, 6.513, 12.615], [9.846, 10.936, 0.754], [12.733, 11.439, 2.995], [2.407, 3.008, 9.756]], "Te": [[10.591, 8.224, 5.688], [13.979, 9.392, 6.22], [1.153, 10.711, 0.168], [5.12, 14.161, 6.283], [8.464, 14.644, 14.209], [3.117, 2.29, 1.228], [11.441, 3.962, 6.021], [12.579, 14.233, 0.407], [9.18, 8.568, 9.462], [2.065, 10.059, 10.728], [2.611, 2.048, 5.465], [1.163, 13.75, 2.417], [12.3, 8.446, 1.605], [14.219, 6.491, 4.459], [10.27, 2.405, 2.248], [6.617, 3.795, 0.913], [7.611, 5.139, 7.364], [13.163, 0.391, 4.889], [6.908, 11.294, 12.222], [8.919, 7.248, 1.356], [9.382, 13.729, 3.375], [6.76, 11.246, 8.314], [3.702, 13.943, 10.219], [4.685, 13.817, 0.086], [8.686, 14.45, 10.319], [7.009, 2.06, 4.806], [1.495, 12.906, 5.887]]}}, "structure_relaxed_by_dft": {"cubic_cell_side_angstrom": 14.758, "positions_angstrom": {"Ge": [[9.223, 10.072, 13.447], [7.196, 12.61, 6.069], [8.112, 12.708, 1.42], [4.81, 3.456, 4.777], [7.337, 7.71, 7.863], [0.945, 8.859, 12.995], [3.07, 0.573, 3.381], [2.216, 14.718, 0.234], [5.848, 3.25, 10.748], [12.529, 11.394, 0.52], [6.888, 9.654, 6.343], [6.719, 6.494, 0.154], [3.974, 4.781, 10.258], [1.865, 9.062, 6.999], [4.546, 10.241, 5.508], [8.246, 3.69, 2.858], [9.411, 12.107, 9.016], [4.033, 6.227, 8.244], [13.621, 12.319, 5.909], [10.707, 10.033, 7.66], [11.404, 1.32, 6.689], [6.6, 14.199, 12.394], [11.995, 13.716, 2.969], [12.866, 6.75, 12.537], [8.4, 2.14, 9.077], [5.301, 5.416, 6.213], [10.519, 11.962, 5.587], [0.986, 1.037, 13.086], [2.967, 1.479, 11.601]], "Sb": [[0.179, 14.273, 9.099], [5.898, 7.009, 4.122], [1.429, 5.007, 3.006], [8.664, 6.14, 3.86], [0.44, 8.885, 2.146], [3.197, 11.359, 7.586], [10.246, 4.425, 14.102], [3.878, 11.369, 3.195], [11.923, 2.339, 13.118], [10.288, 6.567, 12.151], [12.94, 6.026, 0.347], [4.586, 4.968, 2.518], [13.064, 6.728, 8.814], [5.983, 10.102, 1.608], [1.151, 6.534, 0.523], [12.21, 3.43, 10.501], [14.522, 2.749, 2.263], [10.424, 5.684, 9.428], [8.774, 10.1, 4.533], [2.046, 12.509, 12.196], [10.684, 14.03, 12.698], [4.605, 8.025, 12.429], [4.362, 7.786, 0.684], [4.611, 11.234, 14.073], [5.339, 13.859, 3.526], [12.22, 4.518, 3.043], [13.168, 9.94, 8.915], [13.537, 1.966, 8.392], [14.249, 13.943, 11.87], [14.257, 4.846, 6.881], [14.547, 3.274, 14.099], [14.41, 5.25, 10.938]], "Se": [[1.78, 7.062, 8.37], [8.133, 3.549, 11.165], [5.912, 1.849, 8.846], [10.731, 11.478, 12.087], [9.282, 13.629, 7.004], [12.879, 12.763, 8.381], [3.089, 8.318, 5.067], [3.032, 5.953, 12.128], [13.321, 9.057, 12.408], [4.899, 2.274, 12.749], [5.3, 8.022, 9.195], [6.878, 6.744, 12.549], [9.864, 11.093, 0.902], [12.864, 11.489, 3.051], [2.378, 3.023, 9.84]], "Te": [[10.649, 8.246, 5.662], [14.126, 9.459, 6.276], [1.016, 10.84, 0.132], [5.219, 14.322, 6.356], [8.524, 0.069, 14.402], [3.126, 2.206, 1.302], [11.657, 3.957, 5.928], [12.567, 14.339, 0.499], [9.277, 8.538, 9.477], [1.935, 10.174, 10.734], [2.709, 2.055, 5.51], [1.141, 13.791, 2.475], [12.4, 8.498, 1.646], [14.378, 6.55, 4.529], [10.439, 2.43, 2.17], [6.821, 3.864, 0.607], [7.651, 5.158, 7.323], [13.269, 0.378, 4.863], [6.936, 11.384, 12.42], [8.887, 7.397, 1.337], [9.454, 13.855, 3.544], [6.784, 11.304, 8.488], [3.685, 14.019, 10.388], [4.772, 13.909, 0.201], [8.672, 14.45, 10.474], [7.078, 2.099, 4.623], [1.545, 12.933, 5.941]]}}, "run_times": ["melt and quench on a learned NEP in LAMMPS, and an anneal on PET-MAD-S 1.6, 6 runs (97 to 103 atoms): 791 to 1,046 s each on 4 vCPUs (AMD EPYC, Intel Xeon).", "r²SCAN+rVV10 relaxation in VASP, 6 runs (97 to 103 atoms): 661 to 1,195 s each on 16 vCPUs (AMD EPYC, Intel Xeon).", "r²SCAN response to a field in VASP, 3 runs (97 to 103 atoms): 3,939 to 8,541 s each on 16 vCPUs (AMD EPYC, Intel Xeon).", "r²SCAN+rVV10 force constants in VASP, 2 runs (97 to 103 atoms): 574 to 665 s each on 16 vCPUs (AMD EPYC).", "r²SCAN+rVV10 elastic constants in VASP, 6 runs (97 to 103 atoms): 808 to 1,223 s each on 16 vCPUs (AMD EPYC, Intel Xeon).", "HSE06 levels in VASP, 4 runs (97 to 103 atoms): 179 to 268 s each on 16 vCPUs (AMD EPYC, Intel Xeon).", "r²SCAN optical spectrum in VASP, 4 runs (97 to 103 atoms): 460 to 752 s each on 16 vCPUs (AMD EPYC, Intel Xeon).", "r²SCAN response to a field in VASP, with no result: 116 s on 16 vCPUs (AMD EPYC)."]}